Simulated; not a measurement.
{"material": "amorphous SiO₂ on 4H-SiC", "family": "amorphous insulators on GaN and silicon carbide", "design": {"channel": "4H-SiC", "host": "Si", "guest": null, "share": 0.5, "nitrogen": 0}, "what": "one periodic stack of amorphous SiO₂ and 4H-SiC(0001), with two interfaces", "formula": "C120H24O84Si156", "method": "Quenched from the melt with the learned potential PET-MAD, and partly relaxed in r²SCAN with the channel's inner planes held. The barriers use this stack's line-up, HSE06 edges for the channel, and dielectric-dependent PBE0 edges for the vibrating glass. The channel is two mirrored halves, whose backs are capped with hydrogen and face each other across a gap.", "check_against_measurements": {"summary": "Barriers for holes were compared with 18 photoemission values from three groups, mostly of simple oxides on GaN. A change of insulator within one group's values was 0.63 eV off, against 1.03 eV for predicting no change, but among the metal oxides alone it was hardly better than predicting no change. Barriers for electrons failed the same check (1.6 eV off, no better than no change), and oxynitrides, the interface's own dipole and the other properties are unchecked.", "properties": {"barrier for holes": {"bar": "missed, with an error in a change of 0.63 eV, where 0.5 was allowed and predicting no change gives 1.03", "least_change_taken_as_resolved": "0.65 eV"}}, "failed": {"barrier for electrons": "an error in a change of 1.63 eV, against a bar of 0.50 and 1.60 for predicting no change"}}, "caveats": ["The hybrid's gaps of these glasses can miss those of real films by about 2 eV either way. Silica's is 9.9 eV against a measured 8.9 (Afanas'ev and Stesmans, 2000), and MgO's barriers on GaN are 2.3 eV for holes and 0.1 for electrons, against a measured 1.2 and 2.8 (Supardan and colleagues, 2019)."], "caution": "Some of these results are doubtful; see the notes after them.", "against_photoemission": "In this design's mean, the insulator's conduction edge over the channel's valence edge is 0.31 eV above one group's measured value, and the barrier for holes is 0.62 eV above one group's measured value.", "quench_ps": 13.8, "barriers_ev": {"electrons": 3.007, "holes": 3.686}, "r2scan_gap_at_one_k_point_ev": 3.084, "largest_force_left_ev_angstrom": 0.061, "structure_from_learned_potential": {"lattice_angstrom": [[9.228, 5.328, 0.0], [-9.228, 5.328, 0.0], [0.0, 0.0, 46.241]], "sites_fractional": [["Si", 0.9983, 0.5044, 0.5923], ["Si", 0.1666, 0.8387, 0.5896], ["Si", 0.0023, 0.0111, 0.5911], ["Si", 0.1735, 0.3406, 0.5973], ["Si", 0.3324, 0.673, 0.591], ["Si", 0.333, 0.1659, 0.5939], ["Si", 0.5013, 0.5144, 0.5946], ["Si", 0.6637, 0.8414, 0.5909], ["Si", 0.4982, 0.0044, 0.5915], ["Si", 0.668, 0.3421, 0.5928], ["Si", 0.8353, 0.6881, 0.5949], ["Si", 0.8333, 0.1764, 0.594], ["C", 0.1644, 0.6691, 0.5787], ["C", 0.3342, 0.0053, 0.5771], ["C", 0.1716, 0.176, 0.5804], ["C", 0.3327, 0.5041, 0.5798], ["C", 0.4982, 0.8394, 0.5774], ["C", 0.4987, 0.3408, 0.5821], ["C", 0.6669, 0.6744, 0.5791], ["C", 0.8322, 0.0085, 0.5795], ["C", 0.6666, 0.1731, 0.5792], ["C", 0.8336, 0.5129, 0.5802], ["C", 0.0007, 0.8422, 0.5784], ["C", 0.0044, 0.3378, 0.5806], ["Si", 0.1661, 0.6663, 0.5378], ["Si", 0.3337, 0.0013, 0.5373], ["Si", 0.1681, 0.1692, 0.5388], ["Si", 0.3326, 0.4996, 0.5387], ["Si", 0.4997, 0.8343, 0.5374], ["Si", 0.4995, 0.3348, 0.5393], ["Si", 0.6667, 0.6672, 0.5384], ["Si", 0.8328, 0.0019, 0.5383], ["Si", 0.6669, 0.1677, 0.5383], ["Si", 0.8333, 0.503, 0.5388], ["Si", 0.9994, 0.8342, 0.5378], ["Si", 0.0015, 0.3337, 0.539], ["C", 0.1667, 0.5, 0.5247], ["C", 0.3333, 0.8333, 0.5247], ["C", 0.1667, 1.0, 0.5247], ["C", 0.3333, 0.3333, 0.5247], ["C", 0.5, 0.6667, 0.5247], ["C", 0.5, 0.1667, 0.5247], ["C", 0.6667, 0.5, 0.5247], ["C", 0.8333, 0.8333, 0.5247], ["C", 0.6667, 1.0, 0.5247], ["C", 0.8333, 0.3333, 0.5247], ["C", 0.0, 0.6667, 0.5247], ["C", 0.0, 0.1667, 0.5247], ["Si", 0.1667, 0.5, 0.4837], ["Si", 0.3333, 0.8333, 0.4837], ["Si", 0.1667, 1.0, 0.4837], ["Si", 0.3333, 0.3333, 0.4837], ["Si", 0.5, 0.6667, 0.4837], ["Si", 0.5, 0.1667, 0.4837], ["Si", 0.6667, 0.5, 0.4837], ["Si", 0.8333, 0.8333, 0.4837], ["Si", 0.6667, 1.0, 0.4837], ["Si", 0.8333, 0.3333, 0.4837], ["Si", 0.0, 0.6667, 0.4837], ["Si", 0.0, 0.1667, 0.4837], ["C", 0.1667, 0.6667, 0.4701], ["C", 0.3333, 0.0, 0.4701], ["C", 0.1667, 0.1667, 0.4701], ["C", 0.3333, 0.5, 0.4701], ["C", 0.5, 0.8333, 0.4701], ["C", 0.5, 0.3333, 0.4701], ["C", 0.6667, 0.6667, 0.4701], ["C", 0.8333, 0.0, 0.4701], ["C", 0.6667, 0.1667, 0.4701], ["C", 0.8333, 0.5, 0.4701], ["C", 0.0, 0.8333, 0.4701], ["C", 0.0, 0.3333, 0.4701], ["Si", 0.1667, 0.6667, 0.4293], ["Si", 0.3333, 0.0, 0.4293], ["Si", 0.1667, 0.1667, 0.4293], ["Si", 0.3333, 0.5, 0.4293], ["Si", 0.5, 0.8333, 0.4293], ["Si", 0.5, 0.3333, 0.4293], ["Si", 0.6667, 0.6667, 0.4293], ["Si", 0.8333, 0.0, 0.4293], ["Si", 0.6667, 0.1667, 0.4293], ["Si", 0.8333, 0.5, 0.4293], ["Si", 0.0, 0.8333, 0.4293], ["Si", 0.0, 0.3333, 0.4293], ["C", 1.0, 0.5, 0.4158], ["C", 0.1667, 0.8333, 0.4158], ["C", 0.0, 0.0, 0.4158], ["C", 0.1667, 0.3333, 0.4158], ["C", 0.3333, 0.6667, 0.4158], ["C", 0.3333, 0.1667, 0.4158], ["C", 0.5, 0.5, 0.4158], ["C", 0.6667, 0.8333, 0.4158], ["C", 0.5, 1.0, 0.4158], ["C", 0.6667, 0.3333, 0.4158], ["C", 0.8333, 0.6667, 0.4158], ["C", 0.8333, 0.1667, 0.4158], ["Si", 1.0, 0.5, 0.3748], ["Si", 0.1667, 0.8333, 0.3748], ["Si", 0.0, 0.0, 0.3748], ["Si", 0.1667, 0.3333, 0.3748], ["Si", 0.3333, 0.6667, 0.3748], ["Si", 0.3333, 0.1667, 0.3748], ["Si", 0.5, 0.5, 0.3748], ["Si", 0.6667, 0.8333, 0.3748], ["Si", 0.5, 1.0, 0.3748], ["Si", 0.6667, 0.3333, 0.3748], ["Si", 0.8333, 0.6667, 0.3748], ["Si", 0.8333, 0.1667, 0.3748], ["C", 0.1667, 0.6667, 0.3612], ["C", 0.3333, 0.0, 0.3612], ["C", 0.1667, 0.1667, 0.3612], ["C", 0.3333, 0.5, 0.3612], ["C", 0.5, 0.8333, 0.3612], ["C", 0.5, 0.3333, 0.3612], ["C", 0.6667, 0.6667, 0.3612], ["C", 0.8333, 0.0, 0.3612], ["C", 0.6667, 0.1667, 0.3612], ["C", 0.8333, 0.5, 0.3612], ["C", 0.0, 0.8333, 0.3612], ["C", 0.0, 0.3333, 0.3612], ["H", 0.1667, 0.6667, 0.3381], ["H", 0.3333, 0.0, 0.3381], ["H", 0.1667, 0.1667, 0.3381], ["H", 0.3333, 0.5, 0.3381], ["H", 0.5, 0.8333, 0.3381], ["H", 0.5, 0.3333, 0.3381], ["H", 0.6667, 0.6667, 0.3381], ["H", 0.8333, 0.0, 0.3381], ["H", 0.6667, 0.1667, 0.3381], ["H", 0.8333, 0.5, 0.3381], ["H", 0.0, 0.8333, 0.3381], ["H", 0.0, 0.3333, 0.3381], ["Si", 0.9971, 0.4965, 0.0005], ["Si", 0.1682, 0.8318, 0.9986], ["Si", 0.0037, 0.998, 0.9995], ["Si", 0.1625, 0.3342, 0.9992], ["Si", 0.3299, 0.6695, 0.9978], ["Si", 0.3388, 0.173, 0.9989], ["Si", 0.4982, 0.4999, 0.0021], ["Si", 0.6658, 0.8321, 0.0002], ["Si", 0.5092, 0.0078, 0.9981], ["Si", 0.667, 0.3347, 0.0025], ["Si", 0.8237, 0.6652, 0.9983], ["Si", 0.8357, 0.1679, 0.0019], ["C", 0.1649, 0.6656, 0.0131], ["C", 0.3362, 0.0026, 0.0113], ["C", 0.1687, 0.1688, 0.0121], ["C", 0.3305, 0.5023, 0.0122], ["C", 0.4992, 0.8355, 0.012], ["C", 0.4995, 0.3342, 0.0155], ["C", 0.6639, 0.667, 0.0146], ["C", 0.8349, 0.9987, 0.0131], ["C", 0.6693, 0.1687, 0.0145], ["C", 0.8338, 0.5039, 0.013], ["C", 0.9985, 0.8292, 0.0122], ["C", 0.0004, 0.334, 0.0153], ["Si", 0.1664, 0.6665, 0.0541], ["Si", 0.3341, 0.0007, 0.0535], ["Si", 0.1672, 0.1672, 0.0539], ["Si", 0.3323, 0.5007, 0.054], ["Si", 0.4994, 0.8336, 0.0537], ["Si", 0.4995, 0.3331, 0.0553], ["Si", 0.6666, 0.6668, 0.0549], ["Si", 0.8338, 0.9995, 0.0543], ["Si", 0.6667, 0.1666, 0.0549], ["Si", 0.8338, 0.5015, 0.0543], ["Si", 0.9995, 0.8319, 0.0538], ["Si", 0.0004, 0.3336, 0.0552], ["C", 0.1667, 0.5, 0.0679], ["C", 0.3333, 0.8333, 0.0679], ["C", 0.1667, 1.0, 0.0679], ["C", 0.3333, 0.3333, 0.0679], ["C", 0.5, 0.6667, 0.0679], ["C", 0.5, 0.1667, 0.0679], ["C", 0.6667, 0.5, 0.0679], ["C", 0.8333, 0.8333, 0.0679], ["C", 0.6667, 1.0, 0.0679], ["C", 0.8333, 0.3333, 0.0679], ["C", 0.0, 0.6667, 0.0679], ["C", 0.0, 0.1667, 0.0679], ["Si", 0.1667, 0.5, 0.1089], ["Si", 0.3333, 0.8333, 0.1089], ["Si", 0.1667, 1.0, 0.1089], ["Si", 0.3333, 0.3333, 0.1089], ["Si", 0.5, 0.6667, 0.1089], ["Si", 0.5, 0.1667, 0.1089], ["Si", 0.6667, 0.5, 0.1089], ["Si", 0.8333, 0.8333, 0.1089], ["Si", 0.6667, 1.0, 0.1089], ["Si", 0.8333, 0.3333, 0.1089], ["Si", 0.0, 0.6667, 0.1089], ["Si", 0.0, 0.1667, 0.1089], ["C", 0.1667, 0.6667, 0.1225], ["C", 0.3333, 0.0, 0.1225], ["C", 0.1667, 0.1667, 0.1225], ["C", 0.3333, 0.5, 0.1225], ["C", 0.5, 0.8333, 0.1225], ["C", 0.5, 0.3333, 0.1225], ["C", 0.6667, 0.6667, 0.1225], ["C", 0.8333, 0.0, 0.1225], ["C", 0.6667, 0.1667, 0.1225], ["C", 0.8333, 0.5, 0.1225], ["C", 0.0, 0.8333, 0.1225], ["C", 0.0, 0.3333, 0.1225], ["Si", 0.1667, 0.6667, 0.1634], ["Si", 0.3333, 0.0, 0.1634], ["Si", 0.1667, 0.1667, 0.1634], ["Si", 0.3333, 0.5, 0.1634], ["Si", 0.5, 0.8333, 0.1634], ["Si", 0.5, 0.3333, 0.1634], ["Si", 0.6667, 0.6667, 0.1634], ["Si", 0.8333, 0.0, 0.1634], ["Si", 0.6667, 0.1667, 0.1634], ["Si", 0.8333, 0.5, 0.1634], ["Si", 0.0, 0.8333, 0.1634], ["Si", 0.0, 0.3333, 0.1634], ["C", 1.0, 0.5, 0.1768], ["C", 0.1667, 0.8333, 0.1768], ["C", 0.0, 0.0, 0.1768], ["C", 0.1667, 0.3333, 0.1768], ["C", 0.3333, 0.6667, 0.1768], ["C", 0.3333, 0.1667, 0.1768], ["C", 0.5, 0.5, 0.1768], ["C", 0.6667, 0.8333, 0.1768], ["C", 0.5, 1.0, 0.1768], ["C", 0.6667, 0.3333, 0.1768], ["C", 0.8333, 0.6667, 0.1768], ["C", 0.8333, 0.1667, 0.1768], ["Si", 1.0, 0.5, 0.2178], ["Si", 0.1667, 0.8333, 0.2178], ["Si", 0.0, 0.0, 0.2178], ["Si", 0.1667, 0.3333, 0.2178], ["Si", 0.3333, 0.6667, 0.2178], ["Si", 0.3333, 0.1667, 0.2178], ["Si", 0.5, 0.5, 0.2178], ["Si", 0.6667, 0.8333, 0.2178], ["Si", 0.5, 1.0, 0.2178], ["Si", 0.6667, 0.3333, 0.2178], ["Si", 0.8333, 0.6667, 0.2178], ["Si", 0.8333, 0.1667, 0.2178], ["C", 0.1667, 0.6667, 0.2314], ["C", 0.3333, 0.0, 0.2314], ["C", 0.1667, 0.1667, 0.2314], ["C", 0.3333, 0.5, 0.2314], ["C", 0.5, 0.8333, 0.2314], ["C", 0.5, 0.3333, 0.2314], ["C", 0.6667, 0.6667, 0.2314], ["C", 0.8333, 0.0, 0.2314], ["C", 0.6667, 0.1667, 0.2314], ["C", 0.8333, 0.5, 0.2314], ["C", 0.0, 0.8333, 0.2314], ["C", 0.0, 0.3333, 0.2314], ["H", 0.1667, 0.6667, 0.2546], ["H", 0.3333, 0.0, 0.2546], ["H", 0.1667, 0.1667, 0.2546], ["H", 0.3333, 0.5, 0.2546], ["H", 0.5, 0.8333, 0.2546], ["H", 0.5, 0.3333, 0.2546], ["H", 0.6667, 0.6667, 0.2546], ["H", 0.8333, 0.0, 0.2546], ["H", 0.6667, 0.1667, 0.2546], ["H", 0.8333, 0.5, 0.2546], ["H", 0.0, 0.8333, 0.2546], ["H", 0.0, 0.3333, 0.2546], ["O", 0.764, 0.5847, 0.6918], ["O", 0.2626, 0.6342, 0.7847], ["O", 0.126, 0.9439, 0.9143], ["O", 0.2893, 0.9215, 0.6728], ["O", 0.5263, 0.0004, 0.7268], ["O", 0.3474, 0.7661, 0.8326], ["O", 0.5265, 0.4335, 0.7859], ["O", 0.8511, 0.182, 0.9669], ["O", 0.844, 0.8308, 0.9218], ["Si", 0.521, 0.3541, 0.9535], ["Si", 0.9942, 0.5741, 0.8928], ["O", 0.831, 0.3839, 0.6752], ["O", 0.9615, 0.7025, 0.8849], ["O", 0.3622, 0.4241, 0.8935], ["O", 0.4307, 0.3224, 0.7357], ["Si", 0.9856, 0.3242, 0.9515], ["O", 0.3708, 0.2059, 0.9634], ["Si", 0.4641, 0.6039, 0.8911], ["Si", 0.2066, 0.3348, 0.6698], ["O", 0.5465, 0.034, 0.9635], ["O", 0.1801, 0.8465, 0.6245], ["O", 0.2669, 0.2218, 0.7869], ["Si", 0.647, 0.3391, 0.8986], ["Si", 0.4098, 0.7515, 0.8014], ["Si", 0.8852, 0.9355, 0.7451], ["O", 0.2512, 0.0766, 0.7174], ["O", 0.6868, 0.3441, 0.628], ["O", 0.7991, 0.8948, 0.8317], ["O", 0.9425, 0.2964, 0.9174], ["Si", 0.4066, 0.8699, 0.7456], ["O", 0.1018, 0.5737, 0.8669], ["Si", 0.2068, 0.2595, 0.8163], ["O", 0.7404, 0.2572, 0.7402], ["O", 0.8331, 0.9545, 0.6705], ["Si", 0.4066, 0.6355, 0.7013], ["O", 0.7612, 0.6702, 0.8003], ["O", 0.1358, 0.3344, 0.9639], ["O", 0.0389, 0.2289, 0.68], ["Si", 0.1168, 0.8175, 0.6817], ["O", 0.5431, 0.5844, 0.8616], ["O", 0.9961, 0.1017, 0.9193], ["O", 0.2684, 0.4919, 0.6867], ["Si", 0.1773, 0.4634, 0.7781], ["O", 0.3297, 0.1301, 0.629], ["O", 0.8022, 0.4555, 0.78], ["Si", 0.38, 0.3548, 0.766], ["O", 0.7969, 0.811, 0.7213], ["O", 0.8827, 0.0987, 0.8709], ["O", 0.5015, 0.4864, 0.9667], ["Si", 0.9398, 0.017, 0.8486], ["O", 0.5277, 0.5974, 0.713], ["Si", 0.2656, 0.7196, 0.8636], ["O", 0.3934, 0.8856, 0.923], ["O", 0.3154, 0.6773, 0.9622], ["Si", 0.8883, 0.5364, 0.6924], ["O", 0.7091, 0.5716, 0.7462], ["Si", 0.6404, 0.1557, 0.7137], ["O", 0.3486, 0.6815, 0.6261], ["Si", 0.3882, 0.2256, 0.7065], ["O", 0.4759, 0.8801, 0.7775], ["O", 0.9785, 0.4846, 0.6273], ["O", 0.5714, 0.6679, 0.9189], ["O", 0.5589, 0.3402, 0.8696], ["Si", 0.8829, 0.0956, 0.6918], ["O", 0.987, 0.4676, 0.9652], ["Si", 0.1654, 0.937, 0.7378], ["O", 0.173, 0.3886, 0.809], ["O", 0.5822, 0.4077, 0.9217], ["O", 0.6667, 0.8219, 0.965], ["O", 0.5343, 0.2139, 0.699], ["Si", 0.7229, 0.8002, 0.803], ["O", 0.4924, 0.7384, 0.6736], ["Si", 0.3246, 0.9796, 0.6397], ["O", 0.6417, 0.8362, 0.626], ["O", 0.582, 0.1734, 0.9107], ["O", 0.3214, 0.2813, 0.6806], ["O", 0.7866, 0.6608, 0.9632], ["O", 0.9156, 0.076, 0.7259], ["O", 0.5473, 0.7263, 0.8059], ["O", 0.8293, 0.2022, 0.6295], ["Si", 0.002, 0.9635, 0.9306], ["O", 0.4744, 0.9942, 0.627], ["Si", 0.9136, 0.8943, 0.6492], ["O", 0.1819, 0.8249, 0.9633], ["Si", 0.8715, 0.4084, 0.7531], ["O", 0.5046, 0.5548, 0.6297], ["O", 0.1177, 0.6418, 0.9198], ["Si", 0.0947, 0.8673, 0.8823], ["O", 0.0366, 0.8986, 0.6694], ["Si", 0.5566, 0.028, 0.9281], ["O", 0.0519, 0.1279, 0.8253], ["O", 0.0306, 0.6474, 0.6738], ["Si", 0.4487, 0.4048, 0.8651], ["Si", 0.8318, 0.3498, 0.6415], ["O", 0.2351, 0.8548, 0.8716], ["O", 0.3665, 0.7239, 0.7254], ["Si", 0.8714, 0.1262, 0.9052], ["Si", 0.6998, 0.5295, 0.7794], ["O", 0.7465, 0.126, 0.6925], ["O", 0.9981, 0.0225, 0.6258], ["O", 0.0898, 0.8032, 0.7159], ["O", 0.7021, 0.0251, 0.9163], ["O", 0.0217, 0.9865, 0.965], ["O", 0.1964, 0.3453, 0.6334], ["O", 0.3749, 0.6886, 0.8842], ["O", 0.9252, 0.5158, 0.7253], ["O", 0.2761, 0.9013, 0.7547], ["O", 0.2888, 0.437, 0.7579], ["O", 0.8251, 0.4351, 0.8953], ["Si", 0.2517, 0.7571, 0.9406], ["Si", 0.7062, 0.7309, 0.9419], ["O", 0.3307, 0.3085, 0.8409], ["O", 0.6529, 0.3381, 0.9676], ["O", 0.8409, 0.7405, 0.6296], ["O", 0.0375, 0.9451, 0.7552], ["Si", 0.4972, 0.7004, 0.6405], ["Si", 0.6953, 0.6403, 0.7169], ["O", 0.016, 0.4076, 0.7651], ["O", 0.7879, 0.904, 0.7742], ["O", 0.0344, 0.9527, 0.8633]]}, "structure_after_r2scan": {"lattice_angstrom": [[9.228, 5.328, 0.0], [-9.228, 5.328, 0.0], [0.0, 0.0, 46.241]], "sites_fractional": [["Si", 0.9974, 0.4998, 0.5922], ["Si", 0.1656, 0.8341, 0.5896], ["Si", 0.0011, 0.0052, 0.5915], ["Si", 0.1727, 0.3349, 0.5973], ["Si", 0.3319, 0.6688, 0.5912], ["Si", 0.332, 0.1611, 0.594], ["Si", 0.5004, 0.5091, 0.5944], ["Si", 0.6628, 0.8366, 0.5911], ["Si", 0.4975, 0.0003, 0.5914], ["Si", 0.6675, 0.3374, 0.593], ["Si", 0.8341, 0.6811, 0.5943], ["Si", 0.8327, 0.1715, 0.5936], ["C", 0.1638, 0.6652, 0.5787], ["C", 0.3333, 0.0013, 0.5771], ["C", 0.1701, 0.1709, 0.5806], ["C", 0.3316, 0.4999, 0.5799], ["C", 0.4978, 0.8358, 0.5775], ["C", 0.4981, 0.3365, 0.5823], ["C", 0.6662, 0.6702, 0.579], ["C", 0.8319, 0.0041, 0.5797], ["C", 0.6658, 0.1691, 0.5792], ["C", 0.8327, 0.5082, 0.58], ["C", 0.0, 0.8377, 0.5783], ["C", 0.0041, 0.334, 0.5804], ["Si", 0.166, 0.6656, 0.5379], ["Si", 0.3335, 0.0006, 0.5374], ["Si", 0.1678, 0.1681, 0.5389], ["Si", 0.3323, 0.4988, 0.5388], ["Si", 0.4996, 0.8338, 0.5375], ["Si", 0.4994, 0.3339, 0.5393], ["Si", 0.6665, 0.6666, 0.5383], ["Si", 0.8327, 0.001, 0.5384], ["Si", 0.6665, 0.1668, 0.5383], ["Si", 0.833, 0.5022, 0.5388], ["Si", 0.9994, 0.8335, 0.5379], ["Si", 0.0017, 0.333, 0.539], ["C", 0.1667, 0.5, 0.5247], ["C", 0.3333, 0.8333, 0.5247], ["C", 0.1667, 1.0, 0.5247], ["C", 0.3333, 0.3333, 0.5247], ["C", 0.5, 0.6667, 0.5247], ["C", 0.5, 0.1667, 0.5247], ["C", 0.6667, 0.5, 0.5247], ["C", 0.8333, 0.8333, 0.5247], ["C", 0.6667, 1.0, 0.5247], ["C", 0.8333, 0.3333, 0.5247], ["C", 0.0, 0.6667, 0.5247], ["C", 0.0, 0.1667, 0.5247], ["Si", 0.1667, 0.5, 0.4837], ["Si", 0.3333, 0.8333, 0.4837], ["Si", 0.1667, 1.0, 0.4837], ["Si", 0.3333, 0.3333, 0.4837], ["Si", 0.5, 0.6667, 0.4837], ["Si", 0.5, 0.1667, 0.4837], ["Si", 0.6667, 0.5, 0.4837], ["Si", 0.8333, 0.8333, 0.4837], ["Si", 0.6667, 1.0, 0.4837], ["Si", 0.8333, 0.3333, 0.4837], ["Si", 0.0, 0.6667, 0.4837], ["Si", 0.0, 0.1667, 0.4837], ["C", 0.1667, 0.6667, 0.4701], ["C", 0.3333, 0.0, 0.4701], ["C", 0.1667, 0.1667, 0.4701], ["C", 0.3333, 0.5, 0.4701], ["C", 0.5, 0.8333, 0.4701], ["C", 0.5, 0.3333, 0.4701], ["C", 0.6667, 0.6667, 0.4701], ["C", 0.8333, 0.0, 0.4701], ["C", 0.6667, 0.1667, 0.4701], ["C", 0.8333, 0.5, 0.4701], ["C", 0.0, 0.8333, 0.4701], ["C", 0.0, 0.3333, 0.4701], ["Si", 0.1667, 0.6667, 0.4293], ["Si", 0.3333, 0.0, 0.4293], ["Si", 0.1667, 0.1667, 0.4293], ["Si", 0.3333, 0.5, 0.4293], ["Si", 0.5, 0.8333, 0.4293], ["Si", 0.5, 0.3333, 0.4293], ["Si", 0.6667, 0.6667, 0.4293], ["Si", 0.8333, 0.0, 0.4293], ["Si", 0.6667, 0.1667, 0.4293], ["Si", 0.8333, 0.5, 0.4293], ["Si", 0.0, 0.8333, 0.4293], ["Si", 0.0, 0.3333, 0.4293], ["C", 1.0, 0.5, 0.4158], ["C", 0.1667, 0.8333, 0.4158], ["C", 0.0, 0.0, 0.4158], ["C", 0.1667, 0.3333, 0.4158], ["C", 0.3333, 0.6667, 0.4158], ["C", 0.3333, 0.1667, 0.4158], ["C", 0.5, 0.5, 0.4158], ["C", 0.6667, 0.8333, 0.4158], ["C", 0.5, 1.0, 0.4158], ["C", 0.6667, 0.3333, 0.4158], ["C", 0.8333, 0.6667, 0.4158], ["C", 0.8333, 0.1667, 0.4158], ["Si", 1.0, 0.5, 0.3748], ["Si", 0.1667, 0.8333, 0.3748], ["Si", 0.0, 0.0, 0.3748], ["Si", 0.1667, 0.3333, 0.3748], ["Si", 0.3333, 0.6667, 0.3748], ["Si", 0.3333, 0.1667, 0.3748], ["Si", 0.5, 0.5, 0.3748], ["Si", 0.6667, 0.8333, 0.3748], ["Si", 0.5, 1.0, 0.3748], ["Si", 0.6667, 0.3333, 0.3748], ["Si", 0.8333, 0.6667, 0.3748], ["Si", 0.8333, 0.1667, 0.3748], ["C", 0.1667, 0.6667, 0.3612], ["C", 0.3333, 0.0, 0.3612], ["C", 0.1667, 0.1667, 0.3612], ["C", 0.3333, 0.5, 0.3612], ["C", 0.5, 0.8333, 0.3612], ["C", 0.5, 0.3333, 0.3612], ["C", 0.6667, 0.6667, 0.3612], ["C", 0.8333, 0.0, 0.3612], ["C", 0.6667, 0.1667, 0.3612], ["C", 0.8333, 0.5, 0.3612], ["C", 0.0, 0.8333, 0.3612], ["C", 0.0, 0.3333, 0.3612], ["H", 0.1667, 0.6667, 0.3381], ["H", 0.3333, 0.0, 0.3381], ["H", 0.1667, 0.1667, 0.3381], ["H", 0.3333, 0.5, 0.3381], ["H", 0.5, 0.8333, 0.3381], ["H", 0.5, 0.3333, 0.3381], ["H", 0.6667, 0.6667, 0.3381], ["H", 0.8333, 0.0, 0.3381], ["H", 0.6667, 0.1667, 0.3381], ["H", 0.8333, 0.5, 0.3381], ["H", 0.0, 0.8333, 0.3381], ["H", 0.0, 0.3333, 0.3381], ["Si", 0.9964, 0.4925, 0.0003], ["Si", 0.1688, 0.8282, 0.9985], ["Si", 0.0042, 0.995, 0.9994], ["Si", 0.1624, 0.3309, 0.9993], ["Si", 0.3302, 0.6653, 0.9983], ["Si", 0.3381, 0.1692, 0.999], ["Si", 0.4986, 0.4965, 0.0019], ["Si", 0.6653, 0.8282, 0.0001], ["Si", 0.5088, 0.0036, 0.9984], ["Si", 0.6669, 0.3312, 0.0026], ["Si", 0.8243, 0.662, 0.9986], ["Si", 0.8351, 0.1642, 0.0019], ["C", 0.1644, 0.662, 0.0131], ["C", 0.336, 0.9994, 0.0113], ["C", 0.1685, 0.1659, 0.0122], ["C", 0.331, 0.4988, 0.0122], ["C", 0.4993, 0.8322, 0.0121], ["C", 0.4995, 0.3313, 0.0155], ["C", 0.6637, 0.6639, 0.0146], ["C", 0.8349, 0.9954, 0.0128], ["C", 0.6691, 0.1655, 0.0145], ["C", 0.8338, 0.5007, 0.0131], ["C", 0.9993, 0.8266, 0.0122], ["C", 1.0, 0.3308, 0.0153], ["Si", 0.166, 0.6656, 0.054], ["Si", 0.334, 0.0, 0.0535], ["Si", 0.1672, 0.1668, 0.0538], ["Si", 0.3324, 0.5, 0.0539], ["Si", 0.4995, 0.833, 0.0537], ["Si", 0.4994, 0.3326, 0.0553], ["Si", 0.6663, 0.6662, 0.0548], ["Si", 0.8338, 0.9989, 0.0541], ["Si", 0.6667, 0.1661, 0.0549], ["Si", 0.8339, 0.501, 0.0543], ["Si", 0.9996, 0.8313, 0.0537], ["Si", 0.0003, 0.3331, 0.0551], ["C", 0.1667, 0.5, 0.0679], ["C", 0.3333, 0.8333, 0.0679], ["C", 0.1667, 1.0, 0.0679], ["C", 0.3333, 0.3333, 0.0679], ["C", 0.5, 0.6667, 0.0679], ["C", 0.5, 0.1667, 0.0679], ["C", 0.6667, 0.5, 0.0679], ["C", 0.8333, 0.8333, 0.0679], ["C", 0.6667, 1.0, 0.0679], ["C", 0.8333, 0.3333, 0.0679], ["C", 0.0, 0.6667, 0.0679], ["C", 0.0, 0.1667, 0.0679], ["Si", 0.1667, 0.5, 0.1089], ["Si", 0.3333, 0.8333, 0.1089], ["Si", 0.1667, 1.0, 0.1089], ["Si", 0.3333, 0.3333, 0.1089], ["Si", 0.5, 0.6667, 0.1089], ["Si", 0.5, 0.1667, 0.1089], ["Si", 0.6667, 0.5, 0.1089], ["Si", 0.8333, 0.8333, 0.1089], ["Si", 0.6667, 1.0, 0.1089], ["Si", 0.8333, 0.3333, 0.1089], ["Si", 0.0, 0.6667, 0.1089], ["Si", 0.0, 0.1667, 0.1089], ["C", 0.1667, 0.6667, 0.1225], ["C", 0.3333, 0.0, 0.1225], ["C", 0.1667, 0.1667, 0.1225], ["C", 0.3333, 0.5, 0.1225], ["C", 0.5, 0.8333, 0.1225], ["C", 0.5, 0.3333, 0.1225], ["C", 0.6667, 0.6667, 0.1225], ["C", 0.8333, 0.0, 0.1225], ["C", 0.6667, 0.1667, 0.1225], ["C", 0.8333, 0.5, 0.1225], ["C", 0.0, 0.8333, 0.1225], ["C", 0.0, 0.3333, 0.1225], ["Si", 0.1667, 0.6667, 0.1634], ["Si", 0.3333, 0.0, 0.1634], ["Si", 0.1667, 0.1667, 0.1634], ["Si", 0.3333, 0.5, 0.1634], ["Si", 0.5, 0.8333, 0.1634], ["Si", 0.5, 0.3333, 0.1634], ["Si", 0.6667, 0.6667, 0.1634], ["Si", 0.8333, 0.0, 0.1634], ["Si", 0.6667, 0.1667, 0.1634], ["Si", 0.8333, 0.5, 0.1634], ["Si", 0.0, 0.8333, 0.1634], ["Si", 0.0, 0.3333, 0.1634], ["C", 1.0, 0.5, 0.1768], ["C", 0.1667, 0.8333, 0.1768], ["C", 0.0, 0.0, 0.1768], ["C", 0.1667, 0.3333, 0.1768], ["C", 0.3333, 0.6667, 0.1768], ["C", 0.3333, 0.1667, 0.1768], ["C", 0.5, 0.5, 0.1768], ["C", 0.6667, 0.8333, 0.1768], ["C", 0.5, 1.0, 0.1768], ["C", 0.6667, 0.3333, 0.1768], ["C", 0.8333, 0.6667, 0.1768], ["C", 0.8333, 0.1667, 0.1768], ["Si", 1.0, 0.5, 0.2178], ["Si", 0.1667, 0.8333, 0.2178], ["Si", 0.0, 0.0, 0.2178], ["Si", 0.1667, 0.3333, 0.2178], ["Si", 0.3333, 0.6667, 0.2178], ["Si", 0.3333, 0.1667, 0.2178], ["Si", 0.5, 0.5, 0.2178], ["Si", 0.6667, 0.8333, 0.2178], ["Si", 0.5, 1.0, 0.2178], ["Si", 0.6667, 0.3333, 0.2178], ["Si", 0.8333, 0.6667, 0.2178], ["Si", 0.8333, 0.1667, 0.2178], ["C", 0.1667, 0.6667, 0.2314], ["C", 0.3333, 0.0, 0.2314], ["C", 0.1667, 0.1667, 0.2314], ["C", 0.3333, 0.5, 0.2314], ["C", 0.5, 0.8333, 0.2314], ["C", 0.5, 0.3333, 0.2314], ["C", 0.6667, 0.6667, 0.2314], ["C", 0.8333, 0.0, 0.2314], ["C", 0.6667, 0.1667, 0.2314], ["C", 0.8333, 0.5, 0.2314], ["C", 0.0, 0.8333, 0.2314], ["C", 0.0, 0.3333, 0.2314], ["H", 0.1667, 0.6667, 0.2546], ["H", 0.3333, 0.0, 0.2546], ["H", 0.1667, 0.1667, 0.2546], ["H", 0.3333, 0.5, 0.2546], ["H", 0.5, 0.8333, 0.2546], ["H", 0.5, 0.3333, 0.2546], ["H", 0.6667, 0.6667, 0.2546], ["H", 0.8333, 0.0, 0.2546], ["H", 0.6667, 0.1667, 0.2546], ["H", 0.8333, 0.5, 0.2546], ["H", 0.0, 0.8333, 0.2546], ["H", 0.0, 0.3333, 0.2546], ["O", 0.7687, 0.5648, 0.6923], ["O", 0.2625, 0.6103, 0.7851], ["O", 0.1277, 0.931, 0.9144], ["O", 0.2891, 0.9119, 0.6727], ["O", 0.5254, 0.9797, 0.7274], ["O", 0.3456, 0.7431, 0.8328], ["O", 0.5279, 0.4078, 0.7868], ["O", 0.8507, 0.1763, 0.9667], ["O", 0.8461, 0.826, 0.9223], ["Si", 0.52, 0.3469, 0.9536], ["Si", 0.9952, 0.5594, 0.8935], ["O", 0.8356, 0.3671, 0.6753], ["O", 0.9616, 0.6874, 0.8858], ["O", 0.3628, 0.4072, 0.8944], ["O", 0.4316, 0.2996, 0.7365], ["Si", 0.9851, 0.3179, 0.9515], ["O", 0.3696, 0.2003, 0.9635], ["Si", 0.4642, 0.5867, 0.8914], ["Si", 0.2063, 0.316, 0.6699], ["O", 0.5457, 0.0251, 0.9637], ["O", 0.1802, 0.8403, 0.6245], ["O", 0.2678, 0.1983, 0.788], ["Si", 0.6473, 0.3253, 0.899], ["Si", 0.4089, 0.7282, 0.8018], ["Si", 0.8846, 0.9127, 0.7457], ["O", 0.2514, 0.0568, 0.7186], ["O", 0.6879, 0.3382, 0.6282], ["O", 0.7978, 0.8709, 0.8321], ["O", 0.9464, 0.2854, 0.9172], ["Si", 0.4066, 0.8472, 0.746], ["O", 0.1001, 0.5557, 0.8675], ["Si", 0.2049, 0.2359, 0.817], ["O", 0.7397, 0.2375, 0.7406], ["O", 0.8316, 0.9358, 0.6712], ["Si", 0.4086, 0.6149, 0.7014], ["O", 0.7612, 0.6476, 0.8002], ["O", 0.1352, 0.3294, 0.9639], ["O", 0.0395, 0.209, 0.6807], ["Si", 0.1178, 0.8017, 0.6815], ["O", 0.5395, 0.5642, 0.8616], ["O", 0.0052, 0.0948, 0.9183], ["O", 0.2688, 0.4721, 0.6872], ["Si", 0.1777, 0.4396, 0.7785], ["O", 0.3275, 0.1229, 0.6291], ["O", 0.8061, 0.4356, 0.7803], ["Si", 0.3809, 0.3306, 0.767], ["O", 0.7964, 0.7871, 0.7222], ["O", 0.8803, 0.0779, 0.871], ["O", 0.503, 0.4809, 0.9665], ["Si", 0.9376, 0.9959, 0.8488], ["O", 0.5294, 0.5742, 0.7121], ["Si", 0.2646, 0.7006, 0.864], ["O", 0.3965, 0.8732, 0.9229], ["O", 0.3157, 0.6686, 0.9627], ["Si", 0.8946, 0.5189, 0.6928], ["O", 0.7047, 0.5439, 0.7463], ["Si", 0.6393, 0.1348, 0.7142], ["O", 0.3484, 0.6759, 0.6265], ["Si", 0.3874, 0.2049, 0.7071], ["O", 0.4748, 0.8572, 0.778], ["O", 0.9763, 0.478, 0.6271], ["O", 0.5759, 0.6561, 0.9184], ["O", 0.5578, 0.3227, 0.8699], ["Si", 0.8832, 0.0764, 0.6925], ["O", 0.9838, 0.4603, 0.9649], ["Si", 0.1648, 0.9151, 0.7383], ["O", 0.1734, 0.366, 0.8094], ["O", 0.5819, 0.3946, 0.9216], ["O", 0.664, 0.8134, 0.9648], ["O", 0.5335, 0.1928, 0.6994], ["Si", 0.7221, 0.7768, 0.8034], ["O", 0.4916, 0.7208, 0.6741], ["Si", 0.3241, 0.9733, 0.6397], ["O", 0.6395, 0.8278, 0.6263], ["O", 0.5829, 0.16, 0.9109], ["O", 0.3199, 0.2607, 0.6813], ["O", 0.7877, 0.6553, 0.9635], ["O", 0.9143, 0.053, 0.7265], ["O", 0.5462, 0.7026, 0.8062], ["O", 0.8296, 0.1945, 0.6292], ["Si", 0.0066, 0.9557, 0.9307], ["O", 0.4739, 0.9894, 0.6269], ["Si", 0.9127, 0.8791, 0.6492], ["O", 0.1847, 0.8183, 0.9632], ["Si", 0.8736, 0.3871, 0.7533], ["O", 0.5027, 0.5461, 0.6296], ["O", 0.121, 0.6306, 0.9201], ["Si", 0.0955, 0.8513, 0.8827], ["O", 0.0317, 0.8774, 0.6697], ["Si", 0.5591, 0.0162, 0.9286], ["O", 0.048, 0.1052, 0.8251], ["O", 0.0369, 0.6308, 0.6742], ["Si", 0.446, 0.3853, 0.8658], ["Si", 0.8321, 0.3409, 0.6412], ["O", 0.2343, 0.8366, 0.8715], ["O", 0.3699, 0.7016, 0.7261], ["Si", 0.8754, 0.1143, 0.9052], ["Si", 0.7004, 0.506, 0.7796], ["O", 0.7473, 0.1074, 0.6932], ["O", 0.998, 0.0096, 0.6264], ["O", 0.0893, 0.7851, 0.7156], ["O", 0.7064, 0.0153, 0.9169], ["O", 0.0267, 0.9833, 0.9649], ["O", 0.1955, 0.3327, 0.6338], ["O", 0.3729, 0.6689, 0.8846], ["O", 0.9305, 0.4955, 0.7257], ["O", 0.2738, 0.8755, 0.7548], ["O", 0.2903, 0.4132, 0.7587], ["O", 0.8255, 0.4213, 0.8961], ["Si", 0.2538, 0.748, 0.941], ["Si", 0.7076, 0.7237, 0.9422], ["O", 0.325, 0.2852, 0.8424], ["O", 0.6519, 0.3318, 0.9677], ["O", 0.8386, 0.728, 0.6293], ["O", 0.0365, 0.9217, 0.7558], ["Si", 0.4959, 0.6909, 0.6405], ["Si", 0.6962, 0.617, 0.7171], ["O", 0.0167, 0.3828, 0.7652], ["O", 0.787, 0.8815, 0.7748], ["O", 0.035, 0.9346, 0.8633]]}, "definitions": "The barrier for holes is the channel's valence edge less the insulator's, and that for electrons is the insulator's conduction edge less the channel's. By our own rule, the glass's valence edge passes over one filled level for every 20 anions, which in oxides usually puts it 0.2 to 0.7 eV under the highest, and with nitrogen can put it further. Its conduction edge passes over up to as many empty levels that are spread over fewer than ten atoms.", "notes_on_the_results": {"known_limit": "Against 12 measured cases on GaN and SiC, ten of this method's conduction edges were within about 0.8 eV, as often high as low. MgO's was about 3 eV too low, and that of an oxide of Al and Ti 1.5 eV too high. So a change in the barrier for electrons between insulators was no better than predicting none. "}, "run_times": ["r²SCAN and HSE06 on the channel's crystal (8 atoms): 8 s on 16 vCPUs (Intel Xeon).", "melt, quench and vibrations of the glass with PET-MAD, 6 runs (117 atoms): 2,438 to 2,602 s each on 4 vCPUs (AMD EPYC).", "r²SCAN relaxation of the glass in the DFT code, 6 runs (117 atoms): 114 to 294 s each on 16 vCPUs (AMD EPYC, Intel Xeon).", "levels of the glass in the DFT code, once with HSE06 and twice with dielectric-dependent PBE0, 6 runs (117 atoms): 205 to 374 s each on 16 vCPUs (AMD EPYC, Intel Xeon).", "melt and quench of the insulator on the channel with PET-MAD, 10 runs (288 atoms): 740 to 2,058 s each on 16 vCPUs (AMD EPYC, Intel Xeon).", "r²SCAN relaxation of the stack in the DFT code, 10 runs (384 atoms): 130 to 495 s each on 16 vCPUs (AMD EPYC, Intel Xeon)."]}